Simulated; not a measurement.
{"formula": "Na3TlPa2Te6", "space_group": "C2/m", "property": "orbital make-up of the electronic states", "method": {"name": "r²SCAN+rVV10, with Löwdin's projections of the states", "program": "our DFT code", "known_error": "In our tests on 61 crystals, our DFT code and VASP agreed within 0.05 eV on a centre and 1 point on a share nine times in ten, but another choice of orbitals often changes a share by 10 to 60% of itself, and typically moves a centre by 0.1 eV, or by 0.3 for an early metal's d and 0.7 for a metal's p."}, "notes": ["Our DFT code projects the states on free atoms' orbitals, made orthogonal by Löwdin's method, and our own script averages over energy, so counts and shares are approximate.", "A shell's centre is the mean energy of the middle 80% of its filled states, over all its element's atoms, and its marks are the means around their 10% and 90% points. Its count includes its share of the bonds, so a formally empty shell has one too.", "In reality the 5f states of Pa are much changed by spin–orbit coupling and by correlation, which are left out, so their figures are only a rough guide.", "The shares of the highest filled and the lowest empty state are means over any states that are degenerate with them. Those within 0.3 eV can differ, since a flatter band nearby can outweigh that state.", "The rest of the states lies in shells that aren't named, such as most elements' outer s, or in no orbital, as between the atoms. Most metals' empty p shells aren't projected on, so their neighbours' counts and shares take in part of that weight.", "The d shell of Pa is wide enough to take in part of the neighbours' states, so its weight in the filled states can be too high.", "These states are calculated without spin–orbit coupling, which would split Te 5p and Tl 6p.", "The remaining notes are on the crystal's structure and ground state.", "Few compounds of Pa have been made, so a missing competing phase is likelier than usual.", "A partly filled 5f shell has several states in r²SCAN, and a calculation can end in one that is up to 0.1 eV per atom above the lowest, with another gap and another ranking of the magnetic orders.", "With moments on an open 5f shell, the gap in r²SCAN+rVV10 was typically one to two thirds of HSE06's in our tests, both without spin–orbit coupling, which may narrow them.", "With spin–orbit coupling a gap in r²SCAN+rVV10 is usually too narrow, so it needn't be nearer the real one than the gap without.", "r²SCAN+rVV10 can choose the wrong magnetic order, or give one to a crystal that really has none."], "caution": "The crystal's structure or ground state is in some doubt; see the notes after the results.", "values": {"filled_shells": {"Tl 6s": {"electrons_per_atom": 1.9, "centre_eV": -4.45, "lower_mark_eV": -5.9, "upper_mark_eV": -0.6}, "Tl 6p": {"electrons_per_atom": 1.2, "centre_eV": null, "lower_mark_eV": null, "upper_mark_eV": -1.5}, "Pa 6d": {"electrons_per_atom": 2.5, "centre_eV": null, "lower_mark_eV": null, "upper_mark_eV": -1.4}, "Pa 5f": {"electrons_per_atom": 1.8, "centre_eV": -0.67, "lower_mark_eV": -2.4, "upper_mark_eV": 0.0}, "Te 5s": {"electrons_per_atom": 1.7, "centre_eV": -10.75, "lower_mark_eV": -11.3, "upper_mark_eV": -9.4}, "Te 5p": {"electrons_per_atom": 4.6, "centre_eV": -2.3, "lower_mark_eV": -3.7, "upper_mark_eV": -1.1}}, "shares_within_0.3_eV_of_the_valence_band_top_percent": {"Pa 5f": 84, "Te 5p": 10, "Tl 6s": 3, "Pa 6d": 2, "the rest": 1}, "shares_within_0.3_eV_of_the_conduction_band_bottom_percent": {"Pa 5f": 80, "Pa 6d": 12, "Te 5p": 4, "Tl 6p": 1, "the rest": 3}, "shares_of_the_highest_filled_state_percent": {"Pa 5f": 96, "Te 5p": 2, "Tl 6s": 1}, "shares_of_the_lowest_empty_state_percent": {"Pa 5f": 82, "Pa 6d": 12, "Te 5p": 2, "Tl 6p": 1, "the rest": 2}}, "structure": {"cell": {"a": 19.516, "b": 4.516, "c": 9.263, "beta": 100.79}, "sites": [["Na", "2a", 0, 0, 0], ["Na", "4i", 0.3453, 0, 0.6602], ["Tl", "2c", 0, 0, 0.5], ["Pa", "4i", 0.3368, 0, 0.1672], ["Te", "4i", 0.1711, 0, 0.0747], ["Te", "4i", 0.1765, 0, 0.6108], ["Te", "4i", 0.4901, 0, 0.23]], "relaxed_in": "r²SCAN+rVV10", "starting_structure": "a calculated one from the Alexandria database"}, "ground_state": {"method": "r²SCAN+rVV10", "program": "our DFT code", "energy_above_hull_meV_per_atom": 46, "magnetic_order": "antiferromagnetic"}, "notes_on_the_results": {"notes": ["Part of Tl 6p lies far down, among the s bands, which pull its lower mark down to −10.5 eV, and can pull its centre too, which comes out at −3.70 eV, so neither is given as a value.", "Part of Pa 6d lies far down, among the s bands, which pull its lower mark down to −10.6 eV, and can pull its centre too, which comes out at −3.56 eV, so neither is given as a value.", "Energies are from the valence-band top, and states are counted down to −12 eV, or −17 for Tl 6s, Tl 6p, Pa 6d, Te 5s and Te 5p. A shell may have gaps between its marks, so its centre is a mean and needn't be a level. Weight in a distant band can pull a mark far out, and the centre too.", "The remaining notes are on the crystal's structure and ground state.", "The ground state's moments on protactinium are the spins alone, without the orbital moments that spin–orbit coupling brings. The real moments on protactinium, and their order, may be quite different, or they may vanish.", "The ground state's band edges weren't searched for again with spin–orbit coupling, so its gap with that may be too wide."]}, "run_times": {"this_property": ["Our DFT code, r²SCAN+rVV10 single point with density of states, with its SCF unconverged (24 atoms, 48 k-points, 252-point k-mesh for the density of states, spin-polarised): 17 min on 16 vCPUs (Intel Xeon).", "Our DFT code, r²SCAN+rVV10 single point with density of states (24 atoms, 48 k-points, 252-point k-mesh for the density of states, spin-polarised): 31 min on 32 vCPUs (Intel Xeon).", "Together these used 21 vCPU-hours."]}}